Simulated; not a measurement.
{"formula": "NaBe2(BO3)F2", "space_group": "C2", "property": "a calculation that gave no result", "of": {"calculation": "a search for hops in a learned potential", "settings": {"ion": "Na", "by": "interstitial"}}, "method": {"name": "a search for hops in a learned potential, for the crystal as relaxed in r²SCAN", "program": "UPET 0.3.1, and the DFT code"}, "notes": ["The remaining notes are on the crystal's structure and ground state.", "The gap in r²SCAN is typically 20 to 30% too narrow, by our tests."], "structure": {"cell": {"a": 12.523, "b": 8.674, "c": 7.582, "beta": 113.76}, "sites": [["Na", "2a", 0, 0, 0], ["Na", "2a", 0, 0.3972, 0], ["Na", "2b", 0, 0.263, 0.5], ["Na", "2b", 0, 0.8555, 0.5], ["Be", "4c", 0.1805, 0.4866, 0.7985], ["Be", "4c", 0.188, 0.7652, 0.3004], ["Be", "4c", 0.2163, 0.0172, 0.8048], ["Be", "4c", 0.2237, 0.2348, 0.3047], ["B", "4c", 0.2104, 0.7539, 0.9749], ["B", "4c", 0.2258, 0.4958, 0.4844], ["O", "4c", 0.1993, 0.6751, 0.8118], ["O", "4c", 0.2048, 0.6739, 0.1268], ["O", "4c", 0.2205, 0.4139, 0.6354], ["O", "4c", 0.2244, 0.6529, 0.4859], ["O", "4c", 0.2328, 0.9099, 0.991], ["O", "4c", 0.2381, 0.4198, 0.3351], ["F", "4c", 0.0543, 0.4416, 0.7532], ["F", "4c", 0.0642, 0.8259, 0.247], ["F", "4c", 0.0888, 0.0594, 0.6938], ["F", "4c", 0.0963, 0.196, 0.1872]], "relaxed_in": "r²SCAN", "starting_structure": "a measured one from the Crystallography Open Database"}, "ground_state": {"method": "r²SCAN", "program": "dft", "energy_above_hull_meV_per_atom": 6, "magnetic_order": "none"}, "notes_on_the_results": {"notes": ["No barrier is given for interstitial Na, since the search in the learned potential failed to reach the saddle of a hop that may decide the barrier, and a second search, in PET-OMat, gave no sound path either. So DFT had no sound path to calculate. The search ran in the learned potential PET-MAD, in a supercell of 72 atoms that repeats every 8.7 Å, with the crystal's lattice held. The interstitial and its saddles were then relaxed again in a cell of 288 atoms (15.2 Å), whose energies are given. The potential has no notion of charge. In PET-MAD the perfect supercell is slightly unstable: relaxed from small random shifts, its atoms end up to 0.35 Å from their sites, and its energy falls by 0.6 meV per atom, or 0.05 eV in all. The hops are those of the distorted supercell, with one of each kind standing for the rest. The interstitial can rest in several forms. Form A is a pair of Na atoms 3.55 Å apart that share one Na4 site. Form B, which is 0.12 eV higher, is spread out, with 3 Na atoms off their sites in place of 2, whose sites span 3.53 Å. Form C, which is 0.10 eV higher, is spread out, with 3 Na atoms off their sites in place of 2, whose sites span 3.97 Å. Form D, which is 0.14 eV higher, is at (0.06, 0.22, 0.40), with 4 F at 2.15 to 2.40 Å, 2 O at 2.46 to 2.63 Å, 1 Be at 2.60 Å and 1 Na at 2.48 Å. Form E, which is 0.13 eV higher, is at (0.00, 0.64, 0.00), with 4 F at 2.23 to 2.47 Å, 2 O at 2.41 Å and 1 Na at 2.65 Å. Form F, which is 0.17 eV higher, is at (0.05, 0.05, 0.88), with 4 F at 2.09 to 2.36 Å, 1 O at 2.38 Å, 1 Be at 2.63 Å and 1 Na at 2.46 Å. Form G is 0.17 eV higher. Energies are counted from the interstitial's lowest form. The interstitial's lowest hops are one from form A to form D, in which 3 atoms move together, by 2.41, 1.57 and 1.29 Å, with its saddle at 0.15 eV; one from form A to form D, in which 2 atoms move, but not in step, by 1.65 and 1.57 Å, at 0.15 eV; one from form B to form D, in which 2 atoms move together, by 2.41 and 1.54 Å, at 0.21 eV; one from form A to form F, in which 2 atoms move, but not in step, by 1.92 and 1.57 Å, at 0.27 eV; one from form C to form F, in which 3 atoms move, but not in step, by 1.68, 1.60 and 1.12 Å, at 0.30 eV in the smaller cell. A saddle that is given only for the smaller cell couldn't be followed into the larger. Of 80 candidate hops, 33 were followed to a saddle, and 13 of those proved to be several hops in a row. As the potential relaxes them, without DFT, the hops that it followed to a saddle cross the crystal along c at 0.31 eV, which is at best an upper limit. That figure doesn't count as a value. Halfway along, and roughly relaxed by the potential in the smaller cell, 3 hops whose saddles weren't reached lie at 0.02 eV, 0.22 eV (though its saddle is probably over 0.28) and 0.44 eV. The search broke down there, so that is no result. The search was then repeated with PET-OMat as the potential. As the potential relaxes them, without DFT, the hops that it followed to a saddle cross the crystal along c at 0.25 eV, which is at best an upper limit. That figure doesn't count as a value. Halfway along, and roughly relaxed by the potential in the smaller cell, 2 hops whose saddles weren't reached lie at 0.28 eV and 0.34 eV. The search broke down there, so that is no result. Every barrier, place, length and energy here, but the perfect crystal's, comes from structures that the learned potential relaxed and DFT didn't. Fixed settings of the search for hops, unless a run says otherwise: BFGS relaxes the defect's forms to 0.015 eV/Å or for 150 steps, whichever comes first. Each hop is first relaxed halfway along, in up to 5 of the roomiest ways past the atoms in between. Only hops that may bear on a barrier, and a few more, get a band, by one of those ways. Another way gets one only if its middle lies below that band's top, so a lower way can be missed. A band starts with 5 to 9 images between its ends, and has springs of 1 eV/Å² and the improved tangent. FIRE moves it to 0.3 eV/Å or for 25 steps, and then, with its top image climbing and looser limits for the others, to 0.04 eV/Å or for 80 steps. A band that passes a resting place is split there. A top image that hasn't settled is then moved on its own, by BFGS. A hop is given up if its ends relax to other places, if over 0.12 eV/Å is left on its top image, or if an atom jumps over 2.2 Å between images. In a larger cell BFGS relaxes each form and saddle to 0.01 eV/Å or for 110 steps, with a saddle kept from moving along its unstable mode, or along its band if none is found. It counts as lost there if its fastest atom's distance to one of its 4 nearest neighbours changes by over 0.3 Å. Any band still running 120 minutes into the search is stopped, and so is any relaxation at 180 minutes. Fixed settings of the denser bands in PET-MAD: up to 12 hops that still have no saddle, and may decide the easiest path or the barrier that was asked for, get such bands from two starts, and keep the lower. Those have 7 to 35 images between their ends, whatever number the run has set, and springs of 5 eV/Å². FIRE moves them whole for up to 250 steps, and only then do their top images climb, by BFGS. They are given up 220 minutes into the search, and in this potential the search's other two limits on time are 180 minutes longer than usual. Within one search, any second potential only recalculates the energies, with no atom moved, and its figures aren't given here."]}, "run_times": {"this_calculation": ["The learned potential PET-MAD, relaxations and nudged elastic bands for an interstitial's hops, then single points of the smaller cell in PET-OMat (73 atoms, at least 33 paths, minima and saddles relaxed again with 289 atoms): 3.0 h on 16 vCPUs (AMD EPYC).", "The learned potential PET-OMat, relaxations and nudged elastic bands for an interstitial's hops, then single points of the smaller cell in PET-MAD (73 atoms, at least 34 paths, minima and saddles relaxed again with 289 atoms): 1.9 h on 16 vCPUs (AMD EPYC).", "Together these used 79 vCPU-hours."]}}